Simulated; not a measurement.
{"formula": "ScInTeO6", "space_group": "P312", "property": "orbital make-up of the electronic states", "method": {"name": "r²SCAN, with Löwdin's projections of the states", "program": "our DFT code", "known_error": "In our tests on 61 crystals, our DFT code and VASP agreed within 0.05 eV on a centre and 1 point on a share nine times in ten, but another choice of orbitals often changes a share by 10 to 60% of itself, and typically moves a centre by 0.1 eV, or by 0.3 for an early metal's d and 0.7 for a metal's p."}, "notes": ["Our DFT code projects the states on free atoms' orbitals, made orthogonal by Löwdin's method, and our own script averages over energy, so counts and shares are approximate.", "A shell's centre is the mean energy of the middle 80% of its filled states, over all its element's atoms, and its marks are the means around their 10% and 90% points. Its count includes its share of the bonds, so a formally empty shell has one too.", "What a shell has below the lowest energy that is counted, as in the 2s bands of N, O and F, is left out, so its count can be short.", "Energies are from the valence-band top, and states are counted down to −12 eV, or −17 for In 5s and Te 5s. A shell may have gaps between its marks, so its centre is a mean and needn't be a level. Weight in a distant band can pull a mark far out, and the centre too.", "The shares of the highest filled and the lowest empty state are means over any states that are degenerate with them. Those within 0.3 eV can differ, since a flatter band nearby can outweigh that state.", "The rest of the states lies in shells that aren't named, such as most elements' outer s, or in no orbital, as between the atoms. Most metals' empty p shells aren't projected on, so their neighbours' counts and shares take in part of that weight.", "The d shell of Sc is wide enough to take in part of the neighbours' states, so its weight in the filled states can be too high.", "These states are calculated without spin–orbit coupling, which would split In 5p and Te 5p.", "The remaining notes are on the crystal's structure and ground state.", "The gap in r²SCAN is typically 20 to 30% too narrow, by our tests."], "structure": {"cell": {"a": 5.256, "c": 4.543}, "sites": [["Sc", "1a", 0, 0, 0], ["In", "1d", "1/3", "2/3", 0.5], ["Te", "1f", "2/3", "1/3", 0.5], ["O", "6l", 0.3569, 0.031, 0.7371]], "relaxed_in": "r²SCAN", "starting_structure": "a calculated one from the Alexandria database"}, "values": {"filled_shells": {"Sc 3d": {"electrons_per_atom": 1.1, "centre_eV": -2.69, "lower_mark_eV": -5.4, "upper_mark_eV": -0.6}, "In 5s": {"electrons_per_atom": 0.5, "centre_eV": -4.83, "lower_mark_eV": -6.1, "upper_mark_eV": -3.9}, "In 5p": {"electrons_per_atom": 0.7, "centre_eV": -3.17, "lower_mark_eV": -5.3, "upper_mark_eV": -1.5}, "Te 5s": {"electrons_per_atom": 0.7, "centre_eV": -9.1, "lower_mark_eV": -9.3, "upper_mark_eV": -9.0}, "Te 5p": {"electrons_per_atom": 1.2, "centre_eV": -5.1, "lower_mark_eV": -5.5, "upper_mark_eV": -4.0}, "O 2p": {"electrons_per_atom": 5.0, "centre_eV": -2.19, "lower_mark_eV": -5.2, "upper_mark_eV": -0.3}}, "shares_within_0.3_eV_of_the_valence_band_top_percent": {"O 2p": 96, "Sc 3d": 2, "the rest": 2}, "shares_within_0.3_eV_of_the_conduction_band_bottom_percent": {"O 2p": 31, "Te 5s": 21, "In 5s": 11, "Sc 3d": 3, "In 5p": 1, "the rest": 34}, "shares_of_the_highest_filled_state_percent": {"O 2p": 99, "the rest": 1}, "shares_of_the_lowest_empty_state_percent": {"O 2p": 28, "Te 5s": 21, "In 5s": 11, "Sc 3d": 2, "the rest": 38}}, "ground_state": {"method": "r²SCAN", "program": "our DFT code", "energy_above_hull_meV_per_atom": 92, "magnetic_order": "none"}, "run_times": {"this_property": ["Our DFT code, r²SCAN single point with density of states (9 atoms, 6×6×6 k-mesh, 12×12×12 k-mesh for the density of states): 14 s on 16 vCPUs (AMD EPYC)."]}}